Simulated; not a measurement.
{"material": "Au(001) on CaMoO₄(001) (scheelite structure)", "family": "metal films on oxides and halides", "design": {"metal": "Au(001)", "substrate": "CaMoO4(001)"}, "interface": "Au(001) on CaMoO₄(001) (scheelite structure)", "metal_structure": "fcc", "model": "A clean film on a clean face, at 0 K. It is strained to a common cell with at least six of its atoms to a layer, and never to a smaller one or a multiple of that, even where the two lattices match, so it usually meets the face at many different sites. The work of adhesion is the work to part them, or twice the metal's surface energy if that is less. The contact angle follows from it by the Young–Dupré equation.", "method": "r²SCAN+rVV10 with PAW at 450 eV, in the DFT code. The learned potential PET-MAD searched for the face's reconstruction and the film's placing, and DFT relaxed the lowest that it found, with the ceramic's lower half held and the film's outer layers rigid. There is no dipole correction. Each material's crystal and surface energy, and an insulator's band edges, were calculated once beforehand, and aren't among this design's timed runs.", "check_against_measurements": {"summary": "The work of adhesion was compared with published wetting, mostly read at second hand (Harding 1970, Ogino 1973, Li 1992, Gladkikh 2015, and others). Nearly all is of liquid drops, whose works were divided by 0.78, the median ratio of the liquids' measured tensions to the calculated surface energies. On 46 pairs, changes were 0.73 J/m² off, against 0.84 for predicting none, but changes of substrate alone were no better than predicting none, and Fe, Co and Ni on silica came out about 1 J/m² too low. So the least change is supported only for a change of metal. A single contact angle, fitted to all pairs, does better, at 0.60. Pairs that reacted in the laboratory were left out, though some are allowed here, such as Ti on MgO. The angle was not scored, and the height and the barrier are unchecked. Three pairs that were found later, on Y₂O₃ and BaTiO₃, were missed by 0.4 to 0.6 J/m², and leave those figures nearly as they are. Only 16 of the listed crystals were compared, so the rest are unchecked, as are films of Sb, Bi and compounds.", "properties": {"work of adhesion": {"bar": "missed, with an error in a change of 0.73 J/m² where at most 0.45 was allowed, and 73% of signs right where 80% were needed", "least_change_taken_as_resolved": "0.8 J/m²"}}, "failed": {"a work of adhesion's change between two substrates": "an error in a change of 0.68 J/m², against a bar of 0.45 and 0.60 for predicting no change"}}, "warnings": ["There is no Hubbard U, and no spin unless the metal is a magnet, so electrons that pass to the oxide's cations are poorly described."], "work_of_adhesion_J_per_m2": 0.48, "work_to_part_J_per_m2": 0.48, "work_to_part_before_sides_relax_J_per_m2": 0.5, "work_to_part_by_PET_MAD_J_per_m2": 0.14, "given_back_as_sides_relax_J_per_m2": {"film": 0.01, "ceramic": 0.02}, "contact_angle_degrees": 131, "metal_surface_energy_J_per_m2": 1.39, "ceramic_surface_energy_mean_of_both_faces_J_per_m2": 0.72, "first_layer_above_highest_ceramic_atom_angstrom": 2.52, "first_layer_to_nearest_ceramic_atom": {"Au–O": {"least_angstrom": 2.6, "mean_angstrom": 3.0, "film_atoms": 13, "film_atoms_near_the_least": 5, "near_means_within_angstrom": 0.35}, "Au–Ca": {"least_angstrom": 3.5, "mean_angstrom": 4.04, "film_atoms": 13, "film_atoms_near_the_least": 6, "near_means_within_angstrom": 0.35}, "Au–Mo": {"least_angstrom": 3.7, "mean_angstrom": 4.13, "film_atoms": 13, "film_atoms_near_the_least": 6, "near_means_within_angstrom": 0.35}}, "in_the_top_angstrom_of_a_cell_of_the_bare_face": "2 O and 1 Mo", "area_angstrom2": 108.2, "film_principal_strains": [-0.0047, -0.0047], "angle_as_laid_between_film_shortest_in_plane_bond_and_face_shortest_repeat_degrees": 33.7, "k_mesh": [3, 3, 1], "electron_barrier_with_HSE06_edges_eV": 1.09, "ceramic_HSE06_gap_on_its_mesh_eV": 4.86, "barrier_range_over_the_middle_atoms_eV": 0.16, "barrier_definition": "The bulk's HSE06 conduction edge, lined up on the electrostatic potential at the slab's middle atoms, less the slab's r²SCAN+rVV10 Fermi level. The range is the span of those atoms' line-ups. That span is between single sites of a thin, relaxed slab, and isn't the mean's error. In 173 test designs the innermost atoms alone moved the mean by at most about 0.25 eV.", "bulk_HSE06_and_r2SCAN_edges_seconds_on_16_CPUs": 61, "crystals": ["CaMoO₄ is indexed in I41/a, with a = 5.202 Å, c = 11.306 Å, as DFT relaxed it. It started from the Crystallography Open Database's entry 1570754, which PET-MAD relaxed first."], "structure_relaxed_by_PET_MAD": {"cell_angstrom": [[10.404, 0.0, 0.0], [0.0, 10.404, 0.0], [0.0, 0.0, 30.163]], "elements": ["O", "O", "O", "O", "O", "O", "O", "O", "Ca", "Ca", "Ca", "Ca", "Mo", "Mo", "Mo", "Mo", "O", "O", "O", "O", "O", "O", "O", "O", "O", "O", "O", "O", "O", "O", "O", "O", "Ca", "Ca", "Ca", "Ca", "Mo", "Mo", "Mo", "Mo", "O", "O", "O", "O", "O", "O", "O", "O", "O", "O", "O", "O", "O", "O", "O", "O", "Ca", "Ca", "Ca", "Ca", "Mo", "Mo", "Mo", "Mo", "O", "O", "O", "O", "O", "O", "O", "O", "O", "O", "O", "O", "O", "O", "O", "O", "Ca", "Ca", "Ca", "Ca", "Mo", "Mo", "Mo", "Mo", "O", "O", "O", "O", "O", "O", "O", "O", "Au", "Au", "Au", "Au", "Au", "Au", "Au", "Au", "Au", "Au", "Au", "Au", "Au", "Au", "Au", "Au", "Au", "Au", "Au", "Au", "Au", "Au", "Au", "Au", "Au", "Au", "Au", "Au", "Au", "Au", "Au", "Au", "Au", "Au", "Au", "Au", "Au", "Au", "Au", "Au", "Au", "Au", "Au", "Au", "Au", "Au", "Au", "Au", "Au", "Au", "Au", "Au"], "positions_angstrom": [[0.867, 3.76, 5.501], [0.867, 8.962, 5.501], [6.069, 3.76, 5.501], [6.069, 8.962, 5.501], [4.338, 1.443, 5.5], [4.338, 6.645, 5.5], [9.54, 1.443, 5.5], [9.54, 6.645, 5.5], [2.602, -0.0, 6.517], [2.602, 5.202, 6.517], [7.804, -0.0, 6.517], [7.804, 5.202, 6.517], [0.002, 2.601, 6.484], [0.002, 7.803, 6.484], [5.204, 2.601, 6.484], [5.204, 7.803, 6.484], [3.912, 3.489, 7.385], [3.912, 8.691, 7.385], [9.114, 3.489, 7.385], [9.114, 8.691, 7.385], [1.293, 1.712, 7.385], [1.293, 6.914, 7.385], [6.495, 1.712, 7.385], [6.495, 6.914, 7.385], [1.252, 4.361, 8.304], [1.252, 9.563, 8.304], [6.454, 4.361, 8.304], [6.454, 9.563, 8.304], [3.952, 0.84, 8.304], [3.952, 6.042, 8.304], [9.154, 0.84, 8.304], [9.154, 6.042, 8.304], [2.602, 2.601, 9.239], [2.602, 7.803, 9.239], [7.804, 2.601, 9.239], [7.804, 7.803, 9.239], [0.001, 10.404, 9.254], [0.001, 5.202, 9.254], [5.203, 10.404, 9.254], [5.203, 5.202, 9.254], [4.408, 3.94, 10.218], [4.408, 9.142, 10.218], [9.61, 3.94, 10.218], [9.61, 9.142, 10.218], [0.794, 1.262, 10.218], [0.794, 6.464, 10.218], [5.996, 1.262, 10.218], [5.996, 6.464, 10.218], [3.408, 1.244, 11.175], [3.404, 6.459, 11.188], [8.603, 1.243, 11.17], [8.6, 6.453, 11.173], [1.804, 3.959, 11.172], [1.806, 9.156, 11.168], [7.001, 3.956, 11.18], [7.002, 9.148, 11.184], [-0.001, 2.6, 12.09], [0.002, 7.8, 12.091], [5.203, 2.599, 12.103], [5.205, 7.801, 12.112], [2.609, 10.398, 12.138], [2.604, 5.202, 12.142], [7.804, 10.402, 12.14], [7.801, 5.207, 12.142], [3.858, 4.364, 13.099], [3.852, 9.548, 13.106], [9.048, 4.353, 13.095], [9.042, 9.543, 13.107], [1.363, 0.853, 13.09], [1.371, 6.059, 13.115], [6.553, 0.84, 13.098], [6.559, 6.052, 13.115], [1.302, 3.482, 13.995], [1.309, 8.692, 13.992], [6.501, 3.467, 14.037], [6.513, 8.676, 14.069], [3.903, 1.725, 14.023], [3.908, 6.936, 14.077], [9.104, 1.717, 13.996], [9.111, 6.918, 14.008], [0.005, 10.412, 14.885], [0.006, 5.191, 14.897], [5.197, 10.411, 14.922], [5.214, 5.195, 14.926], [2.592, 2.602, 14.88], [2.59, 7.828, 14.901], [7.812, 2.586, 14.89], [7.835, 7.801, 14.906], [1.734, 1.432, 15.878], [1.704, 6.689, 15.924], [6.992, 1.389, 15.889], [7.027, 6.612, 15.933], [3.416, 3.788, 15.887], [3.395, 9.03, 15.916], [8.667, 3.754, 15.892], [8.722, 8.95, 15.918], [18.91, 2.314, 18.466], [12.499, 3.169, 18.46], [10.109, 4.716, 18.404], [16.49, 3.915, 18.408], [14.163, 5.548, 18.417], [11.692, 7.1, 18.391], [9.305, 8.76, 18.378], [18.111, 6.286, 18.4], [15.704, 7.934, 18.418], [13.3, 9.565, 18.383], [10.89, 0.743, 18.397], [17.247, 10.326, 18.412], [14.902, 1.542, 18.398], [8.902, 0.318, 20.493], [12.9, 1.116, 20.486], [10.505, 2.733, 20.514], [16.902, 1.932, 20.508], [14.497, 3.531, 20.511], [12.098, 5.153, 20.505], [9.688, 6.748, 20.46], [18.501, 4.344, 20.5], [16.107, 5.941, 20.509], [13.687, 7.542, 20.485], [11.3, 9.122, 20.451], [17.71, 8.336, 20.48], [15.292, 9.933, 20.5], [18.903, 2.338, 22.612], [12.501, 3.139, 22.612], [10.1, 4.739, 22.612], [16.502, 3.939, 22.612], [14.102, 5.54, 22.612], [11.701, 7.14, 22.612], [9.3, 8.741, 22.612], [18.103, 6.34, 22.612], [15.702, 7.94, 22.612], [13.301, 9.541, 22.612], [10.9, 0.738, 22.612], [17.303, 10.341, 22.612], [14.902, 1.538, 22.612], [8.9, 0.337, 24.663], [12.901, 1.138, 24.663], [10.5, 2.738, 24.663], [16.903, 1.938, 24.663], [14.502, 3.539, 24.663], [12.101, 5.139, 24.663], [9.7, 6.74, 24.663], [18.503, 4.339, 24.663], [16.102, 5.94, 24.663], [13.701, 7.54, 24.663], [11.3, 9.141, 24.663], [17.703, 8.34, 24.663], [15.302, 9.941, 24.663]]}, "structure_relaxed_by_DFT": {"cell_angstrom": [[10.404, 0.0, 0.0], [0.0, 10.404, 0.0], [0.0, 0.0, 30.163]], "elements": ["O", "O", "O", "O", "O", "O", "O", "O", "Ca", "Ca", "Ca", "Ca", "Mo", "Mo", "Mo", "Mo", "O", "O", "O", "O", "O", "O", "O", "O", "O", "O", "O", "O", "O", "O", "O", "O", "Ca", "Ca", "Ca", "Ca", "Mo", "Mo", "Mo", "Mo", "O", "O", "O", "O", "O", "O", "O", "O", "O", "O", "O", "O", "O", "O", "O", "O", "Ca", "Ca", "Ca", "Ca", "Mo", "Mo", "Mo", "Mo", "O", "O", "O", "O", "O", "O", "O", "O", "O", "O", "O", "O", "O", "O", "O", "O", "Ca", "Ca", "Ca", "Ca", "Mo", "Mo", "Mo", "Mo", "O", "O", "O", "O", "O", "O", "O", "O", "Au", "Au", "Au", "Au", "Au", "Au", "Au", "Au", "Au", "Au", "Au", "Au", "Au", "Au", "Au", "Au", "Au", "Au", "Au", "Au", "Au", "Au", "Au", "Au", "Au", "Au", "Au", "Au", "Au", "Au", "Au", "Au", "Au", "Au", "Au", "Au", "Au", "Au", "Au", "Au", "Au", "Au", "Au", "Au", "Au", "Au", "Au", "Au", "Au", "Au", "Au", "Au"], "positions_angstrom": [[0.867, 3.76, 5.501], [0.867, 8.962, 5.501], [6.069, 3.76, 5.501], [6.069, 8.962, 5.501], [4.338, 1.443, 5.5], [4.338, 6.645, 5.5], [9.54, 1.443, 5.5], [9.54, 6.645, 5.5], [2.602, -0.0, 6.517], [2.602, 5.202, 6.517], [7.804, -0.0, 6.517], [7.804, 5.202, 6.517], [0.002, 2.601, 6.484], [0.002, 7.803, 6.484], [5.204, 2.601, 6.484], [5.204, 7.803, 6.484], [3.912, 3.489, 7.385], [3.912, 8.691, 7.385], [9.114, 3.489, 7.385], [9.114, 8.691, 7.385], [1.293, 1.712, 7.385], [1.293, 6.914, 7.385], [6.495, 1.712, 7.385], [6.495, 6.914, 7.385], [1.252, 4.361, 8.304], [1.252, 9.563, 8.304], [6.454, 4.361, 8.304], [6.454, 9.563, 8.304], [3.952, 0.84, 8.304], [3.952, 6.042, 8.304], [9.154, 0.84, 8.304], [9.154, 6.042, 8.304], [2.602, 2.601, 9.239], [2.602, 7.803, 9.239], [7.804, 2.601, 9.239], [7.804, 7.803, 9.239], [0.001, 10.404, 9.254], [0.001, 5.202, 9.254], [5.203, 10.404, 9.254], [5.203, 5.202, 9.254], [4.408, 3.94, 10.218], [4.408, 9.142, 10.218], [9.61, 3.94, 10.218], [9.61, 9.142, 10.218], [0.794, 1.262, 10.218], [0.794, 6.464, 10.218], [5.996, 1.262, 10.218], [5.996, 6.464, 10.218], [3.404, 1.232, 11.134], [3.402, 6.445, 11.148], [8.604, 1.233, 11.132], [8.601, 6.443, 11.141], [1.801, 3.965, 11.137], [1.802, 9.163, 11.135], [7.0, 3.965, 11.14], [7.001, 9.16, 11.142], [-0.002, 2.601, 12.094], [0.002, 7.8, 12.1], [5.2, 2.601, 12.098], [5.204, 7.8, 12.11], [2.604, 10.399, 12.118], [2.601, 5.201, 12.124], [7.803, 10.402, 12.119], [7.8, 5.204, 12.124], [3.849, 4.351, 13.07], [3.842, 9.536, 13.074], [9.046, 4.346, 13.067], [9.038, 9.534, 13.073], [1.355, 0.856, 13.057], [1.366, 6.064, 13.082], [6.552, 0.85, 13.061], [6.561, 6.061, 13.082], [1.295, 3.492, 13.938], [1.3, 8.701, 13.946], [6.494, 3.49, 13.954], [6.503, 8.694, 13.982], [3.898, 1.701, 13.937], [3.91, 6.913, 13.99], [9.096, 1.699, 13.926], [9.112, 6.905, 13.956], [-0.002, 10.412, 14.883], [0.0, 5.189, 14.902], [5.195, 10.408, 14.905], [5.206, 5.192, 14.924], [2.593, 2.591, 14.811], [2.596, 7.815, 14.832], [7.797, 2.585, 14.814], [7.82, 7.804, 14.833], [1.747, 1.424, 15.809], [1.734, 6.672, 15.854], [6.962, 1.411, 15.812], [6.994, 6.64, 15.857], [3.431, 3.75, 15.822], [3.421, 8.989, 15.847], [8.648, 3.737, 15.822], [8.684, 8.957, 15.844], [18.914, 2.311, 18.433], [12.486, 3.174, 18.433], [10.115, 4.725, 18.359], [16.492, 3.916, 18.361], [14.164, 5.556, 18.367], [11.685, 7.118, 18.374], [9.313, 8.757, 18.361], [18.12, 6.286, 18.379], [15.707, 7.941, 18.362], [13.293, 9.579, 18.371], [10.876, 0.743, 18.356], [17.245, 10.326, 18.369], [14.891, 1.547, 18.36], [8.891, 0.318, 20.425], [12.899, 1.129, 20.418], [10.503, 2.735, 20.446], [16.9, 1.936, 20.428], [14.501, 3.533, 20.432], [12.11, 5.156, 20.431], [9.688, 6.744, 20.405], [18.499, 4.337, 20.426], [16.107, 5.944, 20.432], [13.695, 7.544, 20.4], [11.305, 9.13, 20.4], [17.708, 8.334, 20.4], [15.296, 9.933, 20.43], [18.902, 2.335, 22.495], [12.5, 3.135, 22.495], [10.099, 4.736, 22.495], [16.502, 3.936, 22.495], [14.101, 5.536, 22.495], [11.7, 7.137, 22.495], [9.299, 8.738, 22.495], [18.102, 6.337, 22.495], [15.701, 7.937, 22.495], [13.3, 9.538, 22.495], [10.9, 0.734, 22.495], [17.302, 10.338, 22.495], [14.901, 1.535, 22.495], [8.899, 0.334, 24.545], [12.9, 1.134, 24.545], [10.499, 2.735, 24.545], [16.902, 1.935, 24.545], [14.501, 3.536, 24.545], [12.1, 5.136, 24.545], [9.699, 6.737, 24.545], [18.502, 4.336, 24.545], [16.102, 5.936, 24.545], [13.7, 7.537, 24.545], [11.3, 9.138, 24.545], [17.702, 8.337, 24.545], [15.301, 9.938, 24.545]]}, "run_times": ["search of a film's placings with PET-MAD (148 atoms): 102 s on 16 vCPUs (AMD EPYC).", "r²SCAN+rVV10 relaxation of a slab, 5 runs (52 to 148 atoms): 102 to 857 s each on 16 vCPUs (AMD EPYC, Intel Xeon).", "r²SCAN+rVV10 levels of a slab (148 atoms): 197 s on 16 vCPUs (AMD EPYC)."]}